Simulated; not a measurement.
{"property": "adsorption energy", "adsorbate": "ZnEt2", "adsorbate_name": "diethylzinc", "adsorbate_formula": "C4H10Zn", "surface": "TiN(111), with a full layer of O in the places of the next N, and H on one O in three", "series": ["Adsorption of ZnEt2 on the metals, nitrides and oxides that meet in selective deposition, changing the surface", "Adsorption of ZnEt2 on TiN(111), changing how the surface is ended"], "definition": "The energy of the slab with one adsorbate, less those of the relaxed clean slab and the free adsorbate, so that a negative one means binding. It has no zero-point, thermal or spin–orbit term.", "method": "Plane-wave PAW DFT, with a dipole correction and Gaussian smearing of 0.2 eV, extrapolated to none. r²SCAN+rVV10 relaxed the slabs at a cutoff of 570 eV with a shifted 2×2 mesh, and their energies are single points with a shifted 3×3 mesh. rev-vdW-DF2 and vdW-DF2 each relaxed the lowest structure and its references again, with no search of its own (so a looser form may be lower in it) and with the slab scaled to its own lattice, at 510 eV (570 for vdW-DF2). The free adsorbate is in a box, at Γ with 0.01 eV of smearing, relaxed from a conformer that the learned potential OrbMol chose. The DFT code's cutoffs are the middle of a smooth edge, and its single points have its search for lower electronic states. The slab's runs have no spin.", "slab": "The slab was cut from the bulk crystal, with 7 atomic layers, of which 4 are Ti. The lowest 3 are held at the bulk's places. A held layer of O covers its back. Its pattern was then repeated in a wider cell. Its cell has 84 Ti, 63 N, 42 O and 7 H, and one adsorbate on one side, which is 0.62 per nm².", "search": "The learned potential PET-MAD with D3 and another learned potential proposed poses from 240 starts and 48 further moves. DFT took a few steps in 10 trials, and went on to relax 4. The search was for the whole molecule, and didn't look for its reactions, whose products may lie much lower. Starts were put in contact, so a barrier may lie between the gas and a structure here.", "known_errors": "This sort of face wasn't checked against measurements. On others r²SCAN+rVV10 mostly bound small adsorbates too strongly, with mean errors of 23% for atoms, radicals and CO on bare metals, 31% for other molecules there and 41% on bare conducting compounds. Against the RPA on its own structures, on Cu, Ru, Mo and TiN, r²SCAN+rVV10 bound molecules more strongly by 0.42 eV on average (44%, in 38 cases), and atoms and radicals by 0.45 eV (12%, in 17). rev-vdW-DF2 did so by 21% and 13%. In 70 random cases, two searches that were at least as thorough as this one differed by over 0.05 eV in five (by up to 1.2 eV, or about 50%), and in a sixth only one of them found a minimum with the molecule whole. So a lower structure is missed in a few per cent or more. In 25 cases, 1.3 to 2 times the area moved the energy by 0.02 eV on average (1%), and 0.19 at most. On ten metallic faces two more held layers moved CO's and O's energies by 0.06 eV on average (2%), and by 0.13 at most.", "notes": ["The full, ordered layer is an idealised ending."], "adsorption_energy_eV": {"r²SCAN+rVV10": -0.78, "rev-vdW-DF2": -0.59, "vdW-DF2": -0.56}, "agreement": "The 3 functionals agree on the sign. They span 0.22 eV, or 28% of r²SCAN+rVV10's value.", "log10_of_the_desorption_rate_per_s": {"about": "Only an estimate, which takes the binding energy for the barrier. Its prefactor of 1e16 per second is assumed, and could be off by two or three powers of ten. Each 0.1 eV of error in the energy is about another, and r²SCAN+rVV10 mostly binds too strongly, so the true rate is probably higher, and may lie outside the range. A reaction may come first.", "150 °C": {"r²SCAN+rVV10": 7, "range_over_the_functionals": [7, 9]}, "300 °C": {"r²SCAN+rVV10": 9, "range_over_the_functionals": [9, 11]}}, "in_r²SCAN+rVV10": {"geometry": {"about": "A bond here is a distance within 0.4 Å of the sum of two covalent radii, or 0.3 Å with H.", "binding": "Its Zn is bonded to 1 O of the surface.", "bonds_to_the_surface": {"adsorbate Zn (which had bonds to 2 C) to surface O (which had bonds to 3 Ti)": {"ang": [2.25], "bond_index_ICOBI": [0.08]}}, "height_of_its_lowest_Zn_over_the_outermost_O_ang": 2.19, "its_most_changed_bonds_free_and_adsorbed_ang": {"Zn–C": [[1.93, 1.976], [1.93, 1.968]]}, "angles_free_and_adsorbed_deg": {"at its bonded Zn": [[179.8], [143.3]]}, "largest_move_in_the_slab_but_for_H_ang": {"O": 0.06}, "shortest_distance_to_its_periodic_images_ang": 7.16}, "parts_of_the_energy_eV": {"straining_the_slab": 0.08, "straining_the_adsorbate": 0.36, "joining_the_two_in_those_shapes": -1.22}, "rVV10's_term_within_the_whole_eV": -0.41, "bader_charges_e": {"net_on_the_adsorbate's_atoms": 0.02, "at_its_closest_bonds_before_and_after": {"adsorbate Zn (which had bonds to 2 C)": [0.78, 0.88], "surface O (which had bonds to 3 Ti)": [-1.23, -1.28]}}, "dipole_of_the_free_adsorbate_debye": 0.04, "work_function_clean_and_covered_eV": [3.53, 3.87], "structure": {"about": "In Å, from the slab's nearest atom, with z along the outward normal.", "cell_ang": [[13.688, 0.0, 0.0], [-6.844, 11.855, 0.0], [0.0, 0.0, 34.0]], "adsorbate": ["Zn 2.61 -1.10 1.18", "C 1.37 0.52 3.24", "C 1.18 0.10 1.78", "H 0.56 1.16 3.61", "H 1.41 -0.35 3.90", "H 2.30 1.07 3.38", "H 1.14 1.01 1.15", "H 0.20 -0.41 1.70", "C 3.48 -3.73 2.29", "C 4.00 -2.36 1.82", "H 3.10 -4.35 1.47", "H 4.26 -4.32 2.79", "H 2.66 -3.62 2.99", "H 4.37 -1.82 2.70", "H 4.90 -2.46 1.20"], "nearest_atoms_of_the_slab": ["H 0.00 0.00 0.00", "H 3.84 -3.24 -0.01", "O 2.87 -0.60 -1.00", "O 3.84 -3.40 -0.97", "O 1.89 2.24 -1.05", "O -0.07 -0.02 -0.97", "O 5.80 -1.15 -1.06", "O 1.89 -5.66 -1.05", "O 0.92 -2.83 -1.04", "O 6.78 -3.97 -1.05", "Ti 0.27 1.75 -2.07", "Ti 4.19 -1.65 -2.09", "Ti 1.28 -1.19 -2.09", "O -1.04 2.80 -1.06", "O 4.82 -6.23 -1.05", "Ti 2.14 -4.00 -2.06", "H 4.84 1.69 0.03", "Ti 3.11 1.08 -2.07", "Ti 7.02 -2.30 -2.07"]}}, "as_the_other_functionals_relaxed_it": {"rev-vdW-DF2": {"lattice_longer_by_percent": 0.1, "binding": "No atom of it is within bonding distance of the surface, and it has no ordinary hydrogen bond.", "distance_from_its_Zn_to_O_ang": 2.66}, "vdW-DF2": {"lattice_longer_by_percent": 2.5, "binding": "No atom of it is within bonding distance of the surface, and it has no ordinary hydrogen bond.", "distance_from_its_Zn_to_O_ang": 2.97}}, "orbital_levels_from_the_vacuum_eV": {"about": "An empty level within 1.2 eV of the vacuum is left out.", "r²SCAN+rVV10": {"free_adsorbate": {"highest_filled": -5.64}}}, "runs_below": "They are those on the slab with its adsorbate, and any that ran out of memory. The references' had like inputs, and are left out with their warnings. The first steps were stopped after six on purpose, which the DFT code can call a failure.", "run_times": ["run in the DFT code that needed more memory, 3 runs: 34 to 355 s each on 8 vCPUs (AMD EPYC).", "relaxations with a learned potential, and not DFT (211 atoms): 43 s on one shared H100.", "search for poses with the learned potential PET-MAD-S 1.6.0 and D3 (211 atoms): 1,965 s on 16 vCPUs (Intel Xeon).", "r²SCAN+rVV10 first steps from several poses in the DFT code, 3 runs (211 atoms): 1,329 to 2,568 s each on 16 vCPUs (AMD EPYC).", "r²SCAN+rVV10 relaxation, 4 runs (211 atoms): 324 to 1,912 s each on 16 vCPUs (AMD EPYC).", "r²SCAN+rVV10 single point, 3 runs (211 atoms): 689 to 1,355 s each on 32 vCPUs (AMD EPYC).", "rev-vdW-DF2 relaxation (211 atoms): 1,648 s on 16 vCPUs (AMD EPYC).", "rev-vdW-DF2 single point (211 atoms): 236 s on 32 vCPUs (AMD EPYC).", "vdW-DF2 relaxation (211 atoms): 1,920 s on 16 vCPUs (AMD EPYC).", "vdW-DF2 single point (211 atoms): 264 s on 32 vCPUs (AMD EPYC)."]}